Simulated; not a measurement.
{"formula": "Cu2OSe", "space_group": "Cmcm", "property": "magnetic ground state among collinear orders", "method": {"name": "r²SCAN", "program": "dft", "known_error": "On metals with no moment on V to Ni or in an f shell in our tests, it told rightly whether a magnet has a net moment or is an antiferromagnet in 4 of 7, gave moments to 7 of 18 that have no magnetic order, and made weak magnets' moments several times too large. Its competing phases and elements may have used any of our builds. Put on one zero, their energies agreed within 0.13 meV per atom in nine of ten, but about one magnetic run in fifty ended in another state."}, "notes": ["r²SCAN binds monovalent Cu in oxides too weakly against divalent Cu and the metal, by about 0.1 eV for each Cu atom in our test against measurement. So it makes Cu₂O unstable against CuO and Cu, though the real one is stable."], "structure": {"cell": {"a": 3.188, "b": 11.495, "c": 6.052}, "sites": [["Cu", "4a", 0, 0, 0], ["Cu", "4c", 0, 0.2982, 0.25], ["O", "4c", 0, 0.9032, 0.25], ["Se", "4c", 0, 0.6452, 0.25]], "relaxed_in": "r²SCAN", "starting_structure": "a calculated one from the Open Quantum Materials Database"}, "values": {"magnetic_order": "none", "kind_of_order_is_decided_in_this_method": true, "net_moment_μB_per_formula_unit": 0.0}, "ground_state": {"method": "r²SCAN", "program": "dft", "energy_above_hull_meV_per_atom": 88}, "notes_on_the_results": {"notes": ["The crystal's relaxation began in space group Pnma with 16 atoms in the primitive cell, and ended within 0.03 Å of the higher symmetry of space group Cmcm.", "No lower state came from starting with parallel or opposed spins."]}}